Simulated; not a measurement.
{"formula": "Bi2Te7Cl8", "space_group": "P-1", "property": "electric field gradients and quadrupole couplings", "method": {"name": "r²SCAN+rVV10", "program": "dft", "known_error": "In our tests on 74 crystals, 83 quadrupole couplings of various elements lay typically 10% from the measured ones, and within 25% four times in five, though small ones can be far off."}, "notes": ["The gradients are for atoms at rest. Vzz is the tensor's principal value of largest size. A coupling is the size of eQVzz/h, for the isotope's tabulated quadrupole moment Q (Stone, IAEA, INDC(NDS)-0833, 2021, and for Bi arXiv:2503.19488). A site's number counts its element's sites in the structure's order. The gradients are calculated with harder PAW data than usual, which can change the gradients at elements other than Bi by about a tenth.", "Spin–orbit coupling is left out, which can move the gradients at and beside Bi and Te. In our tests it moved some heavy elements' by next to nothing, and Bi's in Bi₂Se₃ by over half."], "caution": "Some of these results are doubtful; see the notes after them.", "values": {"sites": {"Bi1": {"Vzz_1e21_V_per_m2": -10.0, "asymmetry": 0.78, "Vzz_axis": "towards a neighbouring Cl", "isotope": "209Bi", "quadrupole_coupling_size_MHz": 102, "highest_NQR_line_MHz": 16.1}, "Bi2": {"Vzz_1e21_V_per_m2": -18.1, "asymmetry": 0.34, "Vzz_axis": "at 45° to its shortest bond (to Cl)", "isotope": "209Bi", "quadrupole_coupling_size_MHz": 185, "highest_NQR_line_MHz": 30.5}, "Te1": {"Vzz_1e21_V_per_m2": -109, "asymmetry": 0.07}, "Te2": {"Vzz_1e21_V_per_m2": -97.6, "asymmetry": 0.31}, "Te3": {"Vzz_1e21_V_per_m2": -24.3, "asymmetry": 0.49}, "Te4": {"Vzz_1e21_V_per_m2": -57.4, "asymmetry": 0.47}, "Te5": {"Vzz_1e21_V_per_m2": 38.3, "asymmetry": 0.31}, "Te6": {"Vzz_1e21_V_per_m2": -103, "asymmetry": 0.3}, "Te7": {"Vzz_1e21_V_per_m2": -50.2, "asymmetry": 0.48}, "Cl1": {"Vzz_1e21_V_per_m2": -8.31, "asymmetry": 0.44, "isotope": "35Cl", "quadrupole_coupling_size_MHz": 16.4, "highest_NQR_line_MHz": 8.47}, "Cl2": {"Vzz_1e21_V_per_m2": -9.09, "asymmetry": 0.41, "isotope": "35Cl", "quadrupole_coupling_size_MHz": 18.0, "highest_NQR_line_MHz": 9.23}, "Cl3": {"Vzz_1e21_V_per_m2": 9.45, "asymmetry": 0.77, "isotope": "35Cl", "quadrupole_coupling_size_MHz": 18.7, "highest_NQR_line_MHz": 10.2}, "Cl4": {"Vzz_1e21_V_per_m2": 13.8, "asymmetry": 0.16, "isotope": "35Cl", "quadrupole_coupling_size_MHz": 27.2, "highest_NQR_line_MHz": 13.7}, "Cl5": {"Vzz_1e21_V_per_m2": 7.28, "asymmetry": 0.96, "isotope": "35Cl", "quadrupole_coupling_size_MHz": 14.4, "highest_NQR_line_MHz": 8.22}, "Cl6": {"Vzz_1e21_V_per_m2": 11.4, "asymmetry": 0.22, "isotope": "35Cl", "quadrupole_coupling_size_MHz": 22.5, "highest_NQR_line_MHz": 11.3}, "Cl7": {"Vzz_1e21_V_per_m2": 16.9, "asymmetry": 0.21, "isotope": "35Cl", "quadrupole_coupling_size_MHz": 33.4, "highest_NQR_line_MHz": 16.8}, "Cl8": {"Vzz_1e21_V_per_m2": 15.6, "asymmetry": 0.12, "isotope": "35Cl", "quadrupole_coupling_size_MHz": 30.9, "highest_NQR_line_MHz": 15.5}}}, "structure": {"cell": {"a": 5.465, "b": 13.225, "c": 14.913, "alpha": 102.71, "beta": 95.05, "gamma": 96.7}, "sites": [["Bi", "2i", 0.0849, 0.4078, 0.1108], ["Bi", "2i", 0.199, 0.7404, 0.2245], ["Te", "2i", 0.0587, 0.651, 0.5462], ["Te", "2i", 0.1688, 0.9616, 0.6512], ["Te", "2i", 0.1835, 0.0158, 0.9332], ["Te", "2i", 0.2266, 0.159, 0.4676], ["Te", "2i", 0.3589, 0.4911, 0.5723], ["Te", "2i", 0.4452, 0.8514, 0.9379], ["Te", "2i", 0.4695, 0.8112, 0.6691], ["Cl", "2i", -0.0005, 0.759, 0.8086], ["Cl", "2i", 0.096, 0.5483, 0.2801], ["Cl", "2i", 0.1572, 0.2638, 0.9602], ["Cl", "2i", 0.2064, 0.8506, 0.3911], ["Cl", "2i", 0.284, 0.5781, 0.0559], ["Cl", "2i", 0.3497, 0.9212, 0.1883], ["Cl", "2i", 0.351, 0.2764, 0.729], ["Cl", "2i", 0.465, 0.6001, 0.8291]], "relaxed_in": "r²SCAN+rVV10", "starting_structure": "a measured one from the Crystallography Open Database"}, "ground_state": {"method": "r²SCAN+rVV10", "program": "dft", "energy_above_hull_meV_per_atom": 0, "magnetic_order": "none"}, "notes_on_the_results": {"notes": ["By Löwdin's projections, Bi1's p orbital along the axis of Vzz holds 0.62 electrons, and the two across it 0.61 each on average; Bi2's p orbital along the axis of Vzz holds 0.65 electrons, and the two across it 0.60 each on average. These counts move charge from anions to cations, so they compare only between sites with like neighbours, and to about 0.03 electron. In our tests an imbalance of under 0.2 electron followed the gradient poorly.", "Where the asymmetry is near 1, Vzz's sign and axis say little.", "The remaining notes are on the crystal's structure and ground state.", "The ground state's band edges weren't searched for again with spin–orbit coupling, so its gap with that may be too wide.", "Spin–orbit coupling narrows the gap in r²SCAN+rVV10 little, if at all. In our tests on such compounds of Pb, Bi or Po, that gap was typically 20 to 30% narrower than HSE06's, which may itself be too wide."]}, "run_times": {"this_property": ["r²SCAN+rVV10 single point with electric field gradients (34 atoms, 48 k-points, 800 eV cutoff): 2.6 min on 16 vCPUs (AMD EPYC).", "r²SCAN+rVV10 single point (34 atoms, 48 k-points): 54 s on 16 vCPUs (AMD EPYC).", "Together these used 55 vCPU-minutes."]}}